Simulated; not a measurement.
{"formula": "Sr5LaSe6", "space_group": "C2/m", "property": "relaxed structure and formation energy", "method": {"name": "r²SCAN+rVV10", "program": "dft"}, "notes": ["A learned potential took the relaxation's first steps, and DFT finished it. No distortion of lower symmetry was looked for, except any that an order of spins or orbitals brings, so the crystal may be unstable against one.", "The hull is built from a list of measured and predicted phases of these elements, in the same method. Most of those were relaxed by a learned potential and then loosely by DFT, which in a few left the potential's cell as it was.", "The states at the Fermi level are averaged over about 0.1 eV.", "A label such as Sr1 counts that element's sites, in the structure's order.", "The formation energy is relative to fcc Sr (ferromagnetic in r²SCAN+rVV10, unlike the real metal; the moments lower that metal by about 8 meV per Sr atom), double hcp La and trigonal Se.", "Our list of phases has no other structure of this formula, so none was compared."], "structure": {"cell": {"a": 7.595, "b": 13.148, "c": 7.592, "beta": 109.48}, "sites": [["Sr", "2a", 0, 0, 0], ["Sr", "4g", 0, 0.332, 0], ["Sr", "4h", 0, 0.1664, 0.5], ["La", "2d", 0, 0.5, 0.5], ["Se", "4i", 0.2543, 0, 0.7476], ["Se", "8j", 0.2466, 0.3357, 0.747]], "relaxed_in": "r²SCAN+rVV10", "before_relaxation": {"source": "a calculated one from the Alexandria database", "space_group": "C2/m", "cell": {"a": 7.654, "b": 13.254, "c": 7.656, "beta": 109.47}, "sites": [["Sr", "2a", 0, 0, 0], ["Sr", "4g", 0, 0.3319, 0], ["Sr", "4h", 0, 0.1664, 0.5], ["La", "2d", 0, 0.5, 0.5], ["Se", "4i", 0.2553, 0, 0.7467], ["Se", "8j", 0.2457, 0.3364, 0.7463]]}}, "values": {"formation_energy_eV_per_atom": -2.338, "energy_above_hull_meV_per_atom": 30, "cohesive_energy_eV_per_atom": 4.85, "band_gap_eV": 0.0, "states_at_fermi_level_per_eV_per_atom": 0.23, "unenhanced_sommerfeld_coefficient_mJ_per_K2_per_mol_of_atoms": 0.54, "density_g_per_cm3": 4.88, "volume_Å3_per_atom": 29.78, "magnetic_order": "none", "dimensions_of_bonding": 3, "is_polar": false, "nearest_neighbours_Å": {"La–Se": 3.06, "Sr–Se": 3.1}, "neighbours": {"Sr1": "6 Se (4 at 3.10 and 2 at 3.14 Å) [SrSe₆ octahedron]", "Sr2": "6 Se (2 at 3.10, 2 at 3.11 and 2 at 3.13 Å) [SrSe₆ octahedron]", "Sr3": "6 Se at 3.10 Å [SrSe₆ octahedron]", "La": "6 Se at 3.06 Å [LaSe₆ octahedron]", "Se1": "1 La at 3.06 Å and 5 Sr (2 at 3.10, 2 at 3.11 and 1 at 3.14 Å)", "Se2": "1 La at 3.06 Å and 5 Sr (4 at 3.10 and 1 at 3.13 Å)"}, "lowest_mixture_of_other_formulas": [{"formula": "SrSe", "space_group": "Fm-3m", "share_of_atoms": 0.833, "formation_energy_eV_per_atom": -2.388, "structure_is_from": "the Materials Project"}, {"formula": "LaSe", "space_group": "Fm-3m", "share_of_atoms": 0.167, "formation_energy_eV_per_atom": -2.274, "structure_is_from": "the Materials Project"}], "energy_above_that_mixture_meV_per_atom": 30}, "notes_on_the_results": {"notes": ["Through their 6 Se, Sr1 and Sr2 each share edges with 10 Sr and 2 La, and corners with 4 Sr (Sr–Se–Sr 178°) and 2 La. Through its 6 Se, Sr3 shares edges with 9 Sr and 3 La, and corners with 6 Sr (Sr–Se–Sr 178°). Through its 6 Se, La shares edges with 12 Sr, and corners with 6 Sr.", "The relaxed crystal is itself among the listed phases, one from Alexandria.", "No lower state came from starting with parallel spins.", "Its Fermi level lies about 0.6 eV above a gap of about 2.3 eV, with 1 electron between them for every 12 atoms."], "on_the_method": {"known_error": "On compounds with a large volume per atom in our tests, it missed measured formation enthalpies by 0.06 eV per atom and volumes by 1.7% on average. Its competing phases and elements may have used any of our builds. Put on one zero, their energies agreed within 0.13 meV per atom in nine of ten, but about one magnetic run in fifty ended in another state."}}, "run_times": {"relaxation_and_ground_state": ["The learned potential PET-MAD, first guess at the structure, which DFT may not use (12 atoms): 11 s on 4 vCPUs (Intel Xeon).", "r²SCAN+rVV10 single point (12 atoms, 3×3×3 k-mesh, spin-polarised): 18 s on 4 vCPUs (AMD EPYC).", "r²SCAN+rVV10 single point, 4 runs (12 atoms): from 6 s (96 k-points, light settings) to 14 s (256 k-points) on 16 vCPUs (AMD EPYC), summing to 42 s.", "r²SCAN+rVV10 relaxation (12 atoms, 5×5×5 k-mesh, 5 steps): 19 s on 16 vCPUs (AMD EPYC).", "r²SCAN+rVV10 single point with band energies (12 atoms, 135 k-points, bands at 189 k-points): 18 s on 16 vCPUs (AMD EPYC).", "Together these used 23 vCPU-minutes."]}}